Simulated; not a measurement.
{"formula": "Y2Zn3Sn3", "space_group": "Pmmm", "property": "optical response and colour of a metal", "method": {"name": "r²SCAN", "program": "dft", "known_error": "In our tests on 21 metals, its reflectance near 633 nm missed the measured one by 4 percentage points in the median, but by 19 to 28 in copper, TiN and AuAl₂, and in an earlier test by 38 in VN."}, "notes": ["The spectrum is that of independent particles, without local fields or spin–orbit coupling. The free electrons' damping isn't calculated, but taken as 0.1 eV. The transitions between bands are smeared by 0.1 eV, and their lifetimes, which would smooth peaks and dips, are left out.", "A reflectance is a flat surface's at normal incidence, and the colour is that of its mirror reflection in daylight. They and ε are means over polarisations. The film is free-standing and has that mean ε, and the sunlight is AM1.5G. The sphere is far smaller than the wavelength, and a value for a range is a mean over photon energy.", "The lowest plasmon is taken as the first energy at which ε₁ rises through zero with an ε₂ under 2, or under 5 if that zero is sharp. The strongest peak of energy loss can lie far higher. Over 8 eV ε₁ often grazes zero, so the plasmon can be many eV wide, and another zero could have counted. Its energy hasn't been tested against measurement.", "The remaining notes are on the crystal's structure and ground state.", "r²SCAN puts grey tin, the reference for Sn, about 0.1 eV per atom too far below white tin, the metal (against the real difference in Mehl et al., arXiv:2010.07168). So a metal's formation energy can be about 0.1 eV too high for each Sn atom, as our fit to measured intermetallics also finds, with a wide scatter. That changes its energy above the hull only where elemental Sn is a competing phase."], "values": {"unscreened_plasma_energy_of_free_electrons_eV": 5.6, "least_unscreened_plasma_energy_over_polarisations_eV": 5.33, "polarisation_of_plasmon_and_onset": "along b", "lowest_plasmon_eV": 13.74, "interband_onset_eV": null, "reflectance_percent": {"450 nm": 67, "550 nm": 69, "633 nm": 69, "650 nm": 68}, "permittivity_at_633_nm": {"ε1": -14, "ε2": 28}, "interband_ε2": {"0.5 eV": 103, "0.75 eV": 44, "1 eV": 34, "1.25 eV": 29, "1.5 eV": 35, "2 eV": 26, "3 eV": 11, "5 eV": 7.5}, "plasmonic_quality_−ε1/ε2_at_633_nm": 0.49, "colour_CIELAB": {"L*": 86, "a*": 0, "b*": 1, "C*": 1}, "sunlight_absorbed_by_an_opaque_piece_percent": 29, "daylight_through_a_10_nm_film_percent": 17, "width_of_hyperbolic_range_eV": 0.0, "absorption_of_a_small_sphere_in_water_um2_per_um3": {"400 to 700 nm": 13, "700 to 1350 nm": 3.9}, "mean_interband_ε2_from_800_to_2500_nm": 42}, "structure": {"cell": {"a": 4.431, "b": 4.461, "c": 8.826}, "sites": [["Y", "2q", 0, 0, 0.248], ["Zn", "1e", 0, 0.5, 0], ["Zn", "2t", 0.5, 0.5, 0.2233], ["Sn", "1b", 0.5, 0, 0], ["Sn", "1d", 0.5, 0, 0.5], ["Sn", "1g", 0, 0.5, 0.5]], "relaxed_in": "r²SCAN", "starting_structure": "a guess, made by putting other elements into a known structure and scaling its cell"}, "ground_state": {"method": "r²SCAN", "program": "dft", "energy_above_hull_meV_per_atom": 119, "magnetic_order": "none"}, "notes_on_the_results": {"notes": ["The free electrons' plasma energy is 5.60 eV (5.5 along a, 5.9 along b and 5.3 along c). The plasmon is given for light polarised along b, where the crystal conducts best. With the transitions between bands, the lowest plasmon lies at 13.74 eV, where that polarisation's ε₁ rises through zero and ε₂, with the free electrons' part, is 0.32.", "For light polarised along b, the ε₂ of the transitions between bands is already over 1 at 0.3 eV, the lowest energy that is looked at, so no onset is given. A clear window, in which it stays under 1 just above the plasmon, is looked for only where the plasmon lies under 5 eV.", "At 633 nm, depending on the polarisation, it reflects 70% along a, 72% along b and 64% along c, a contrast of 7 points by the unrounded values.", "The absorption of a small sphere of it in water has no strong, clear peak between 0.5 and 5 eV, but rises to 71 μm² per μm³ by 5 eV. The sphere's plasmon needs ε₁ near −3.5 and a small ε₂."]}, "run_times": {"this_property": ["r²SCAN single point with independent-particle optics (8 atoms, 392 k-points, 196-point k-mesh for the optics, 112 bands, k·p interpolation between the k-points): 77 s on 4 vCPUs (AMD EPYC)."]}}